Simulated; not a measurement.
{"formula": "Cd4TeSeS2", "space_group": "I-42m", "property": "lattice thermal conductivity", "of": {"temperature_K": 300}, "method": {"name": "the phonons' Boltzmann equation with three-phonon, four-phonon and isotope scattering, and wave-like tunnelling between branches, on forces from r²SCAN+rVV10", "program": "The DFT code, phono3py 4.13 and FourPhonon 1.3, with our own scripts for the force constants", "known_error": "In our test of r²SCAN near 300 K on 44 crystals that are bonded in three dimensions, it lay typically 13% above single crystals' measured values and 50% above polycrystals', and one in ten was off by a factor of 2."}, "notes": ["Te and Se are ordered here on sites with like surroundings, over which a real sample may mix them at random. The conductivity is the ordered model's. Scattering by disorder is left out, so the disordered alloy's may be several times lower, above all where it mixes unlike masses.", "The conductivity is a mean over directions, for the perfect lattice as it is at 0 K, whether or not that survives to this temperature.", "The force constants were fitted to the forces in 140 randomly displaced supercells, with Born charges found by perturbation theory with r²SCAN.", "The strongest bonds set the cubic forces' share, which says little of a loosely held atom.", "The carriers' medians are weighted by the heat that each mode carries, and that of the free path needn't be the product of the other two. These medians follow whichever modes still carry the heat, so more scattering can raise them.", "Branches are counted from the lowest at each wavevector.", "The phonons' mesh has 1,210 wavevectors, and a listed mode's share of the heat is that of all its equivalent wavevectors together. The modes nearest Γ also stand for the longer waves that the mesh misses, so their shares, and those of the lowest frequencies, depend on the mesh. The four-phonon rates are sampled at random, so the lifetime and share of a mode that is scattered mostly that way can be far off.", "Tunnelling between branches is in the conductivity, and is left out of the shares of the heat and of the medians.", "The grains' walls are taken to scatter every phonon. The values by axis within one grain have the bulk crystal's tunnelling.", "Wavevectors q are in the reciprocal axes of the conventional cell.", "The values leave out spin–orbit coupling.", "The remaining notes are on the crystal's structure and ground state.", "Without spin–orbit coupling, a narrow gap in r²SCAN+rVV10 of a compound of Sb, Te, Hg or Tl can be too wide as well as too narrow.", "With spin–orbit coupling a gap in r²SCAN+rVV10 is usually too narrow, so it needn't be nearer the real one than the gap without."], "structure": {"cell": {"a": 6.09, "c": 12.104}, "sites": [["Cd", "8i", 0.2392, 0.2392, 0.3644], ["Te", "2a", 0, 0, 0], ["Se", "2b", 0, 0, 0.5], ["S", "4d", 0, 0.5, 0.25]], "relaxed_in": "r²SCAN+rVV10", "starting_structure": "a calculated one from the Alexandria database"}, "values": {"conductivity_W_per_m_K": 4.2, "conductivity_by_axis_W_per_m_K": {"a": 4.4, "b": 4.4, "c": 3.9}, "isotopically_pure_conductivity_W_per_m_K": 4.3, "conductivity_in_100_nm_grains_W_per_m_K": 2.1, "conductivity_by_axis_within_one_100_nm_grain_W_per_m_K": {"a": 2.3, "b": 2.3, "c": 1.8}, "frequency_below_which_heat_is_carried_in_100_nm_grains_cm-1": {"50%": 36, "90%": 96}, "percent_of_heat_by_the_lowest_three_branches_in_100_nm_grains": 56, "lattice_thermal_diffusivity_mm2_per_s": 3.0, "isochoric_heat_capacity_MJ_per_m3_K": 1.4, "heat_carriers": {"median_free_path_nm": 120, "median_speed_km_per_s": 1.8, "median_lifetime_ps": 64, "percent_of_heat_capacity_that_carries_half_the_heat": 0.63}, "frequency_below_which_heat_is_carried_cm-1": {"50%": 25, "90%": 67}, "percent_of_heat_by_frequency_cm-1": {"0 to 10": 8, "10 to 20": 34, "20 to 30": 23, "30 to 40": 12, "40 to 50": 6, "50 to 60": 6, "60 to 70": 2, "70 to 80": 2, "80 to 90": 2, "90 to 100": 1, "over 100": 5}, "percent_of_heat_by_branch": {"1": 27, "2": 28, "3": 22, "4": 2, "5": 3, "6": 4, "7 to 24": 16}, "modes_that_carry_the_most_heat": [{"branch": 3, "at": "q = (1/11, 0, 0)", "equivalent_wavevectors": 4, "frequency_cm-1": 18, "speed_km_per_s": 3.5, "lifetime_ps": 200, "percent_of_heat": 6.4}, {"branch": 3, "at": "q = (0, 0, 1/5)", "equivalent_wavevectors": 2, "frequency_cm-1": 19, "speed_km_per_s": 3.4, "lifetime_ps": 240, "percent_of_heat": 4.3}, {"branch": 3, "at": "q = (1/11, 0, 1/5)", "equivalent_wavevectors": 8, "frequency_cm-1": 27, "speed_km_per_s": 3.5, "lifetime_ps": 65, "percent_of_heat": 3.7}, {"branch": 2, "at": "q = (1/11, 0, 1/5)", "equivalent_wavevectors": 8, "frequency_cm-1": 16, "speed_km_per_s": 2.0, "lifetime_ps": 180, "percent_of_heat": 3.4}, {"branch": 2, "at": "q = (1/11, 0, 0)", "equivalent_wavevectors": 4, "frequency_cm-1": 9, "speed_km_per_s": 1.8, "lifetime_ps": 400, "percent_of_heat": 3.3}, {"branch": 1, "at": "q = (1/11, 0, 0)", "equivalent_wavevectors": 4, "frequency_cm-1": 8, "speed_km_per_s": 1.7, "lifetime_ps": 370, "percent_of_heat": 2.7}, {"branch": 2, "at": "q = (2/11, 1/11, 1/5)", "equivalent_wavevectors": 16, "frequency_cm-1": 19, "speed_km_per_s": 1.9, "lifetime_ps": 100, "percent_of_heat": 2.6}, {"branch": 1, "at": "q = (2/11, 1/11, 1/5)", "equivalent_wavevectors": 16, "frequency_cm-1": 18, "speed_km_per_s": 1.8, "lifetime_ps": 100, "percent_of_heat": 2.5}], "heat_capacity_weighted_anharmonic_linewidth_percent_of_frequency": 2.2, "cubic_forces_at_classical_thermal_displacements_percent_of_harmonic": 24, "four_phonon_percent_of_heat_carrying_phonons_scattering": 29, "tunnelling_percent_of_conductivity": 2}, "ground_state": {"method": "r²SCAN+rVV10", "program": "dft", "energy_above_hull_meV_per_atom": 24, "magnetic_order": "none"}, "notes_on_the_results": {"notes": ["The conductivity would be 49% higher without four-phonon scattering, and 1% lower in the relaxation-time approximation.", "Our own correction for the longest sound waves, which phono3py's mesh samples poorly, gives 14% of the conductivity.", "Tunnelling isn't calculated again for the mean values without four-phonon scattering, with one isotope of each element and in grains, but is held at 0.09 W/(m K).", "By the fitted force constants, the lowest optical mode at Γ is 43 cm⁻¹, moving the atoms mostly perpendicular to c, with 77% of its kinetic energy on Cd and 13% on Te; and the lowest mode of the waves that double the cell, at q = (1/2, 1/2, 0), is 30 cm⁻¹, moving the atoms mostly perpendicular to c, with 56% of its kinetic energy on Cd, 29% on Te and 15% on Se. Under 40 cm⁻¹ the fit can be off by tens of cm⁻¹, and can hide a weak instability.", "A separate calculation of its harmonic spectrum, by frozen waves, found no imaginary mode at its own wavevectors."]}, "run_times": {"this_property": ["Drawing of randomly displaced supercells: 1 s on 4 vCPUs (Intel Xeon).", "r²SCAN+rVV10 single point, 128 runs: from 9 s (24 atoms, 12 k-points) to 33 s (40 atoms, 12 k-points) on 16 vCPUs (AMD EPYC), summing to 33 min.", "r²SCAN+rVV10 single point, 16 runs (24 atoms, 9 k-points): 21 to 28 s each on 4 vCPUs (AMD EPYC), summing to 6.8 min.", "r²SCAN DFPT permittivity and Born charges with their ground state (8 atoms, 5×5×5 k-mesh, 8×8×8 k-mesh for the density and further k-points of its own for the field's response): 65 s on 16 vCPUs (AMD EPYC).", "phono3py and FourPhonon, phonon Boltzmann transport with three-phonon scattering and randomly sampled four-phonon processes, after a fit of force constants to given forces (8 atoms, 1,210 three-phonon q-points): 3.5 min on 16 vCPUs (AMD EPYC).", "Together these used 11 vCPU-hours."]}}